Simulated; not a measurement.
{"formula": "CaMg2Au6", "space_group": "Immm", "property": "electric field gradients and quadrupole couplings", "method": {"name": "r²SCAN", "program": "dft", "known_error": "These runs use's own PAW data, which differ from the ground state's."}, "notes": ["The gradients are for atoms at rest. Vzz is the tensor's principal value of largest size. A coupling is the size of eQVzz/h, for the isotope's tabulated quadrupole moment Q (Stone, IAEA, INDC(NDS)-0833, 2021). A site's number counts its element's sites in the structure's order.", "Spin–orbit coupling is left out, which can move the gradients at and beside Au. In our tests it moved some heavy elements' by next to nothing, and Bi's in Bi₂Se₃ by over half."], "caution": "Some of these results are doubtful; see the notes after them.", "values": {"sites": {"Ca": {"Vzz_1e21_V_per_m2": -1.37, "asymmetry": 0.39, "isotope": "43Ca", "quadrupole_coupling_size_MHz": 1.35, "highest_NQR_line_MHz": 0.285}, "Mg": {"Vzz_1e21_V_per_m2": 0.59, "asymmetry": 0.5, "isotope": "25Mg", "quadrupole_coupling_size_MHz": 2.82, "highest_NQR_line_MHz": 0.808}, "Au1": {"Vzz_1e21_V_per_m2": 23.8, "asymmetry": 0.74, "Vzz_axis": "along a", "isotope": "197Au", "quadrupole_coupling_size_MHz": 314, "highest_NQR_line_MHz": 171}, "Au2": {"Vzz_1e21_V_per_m2": -11.1, "asymmetry": 0.95, "Vzz_axis": "along its bonds to Au and Mg", "isotope": "197Au", "quadrupole_coupling_size_MHz": 146, "highest_NQR_line_MHz": 83.3}}}, "structure": {"cell": {"a": 3.378, "b": 7.633, "c": 13.977}, "sites": [["Ca", "2a", 0, 0, 0], ["Mg", "4j", 0.5, 0, 0.3571], ["Au", "4h", 0, 0.1754, 0.5], ["Au", "8l", 0, 0.3171, 0.3223]], "relaxed_in": "r²SCAN", "starting_structure": "a calculated one from the Alexandria database"}, "ground_state": {"method": "r²SCAN", "program": "dft", "energy_above_hull_meV_per_atom": 93, "magnetic_order": "none"}, "notes_on_the_results": {"notes": ["By Löwdin's projections in the DFT code, Au1's d orbitals hold 9.78 electrons, and dxy + dx²−y² − (dxz + dyz)/2 − dz² is −0.03, with z along the axis of Vzz; Au2's d orbitals hold 9.80 electrons, and dxy + dx²−y² − (dxz + dyz)/2 − dz² is +0.02, with z along the axis of Vzz. These counts move charge from anions to cations, so they compare only between sites with like neighbours, and to about 0.03 electron. A positive imbalance makes Vzz more positive, but uneven p orbitals, which aren't counted, often outweigh it.", "The gradient at Au1 and Au2 is less sure than the known error says. Those of linear gold(I) were 11 to 38% too small, and those of square-planar gold(III) up to 1.9 mm/s off, most of all where the measured one is near zero.", "At Ca and Mg, a coarser mesh of k-points may change the gradient by up to a quarter, or by 0.04 × 10²¹ V/m² where it is small.", "Where the asymmetry is near 1, Vzz's sign and axis say little."]}, "run_times": {"this_property": ["r²SCAN single point with electric field gradients (9 atoms, 2,160 k-points): 2.5 min on 4 vCPUs (Intel Xeon).", "r²SCAN single point with electric field gradients on a coarser k-mesh as a check (9 atoms, 1,080 k-points): 2.1 min on 4 vCPUs (Intel Xeon).", "r²SCAN single point (9 atoms, 540 k-points): 53 s on 4 vCPUs (Intel Xeon).", "Together these used 22 vCPU-minutes."]}}